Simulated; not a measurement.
{"material": "amorphous Hf₆₀Al₄₀ oxynitride with 41% N", "family": "amorphous high-κ oxides", "design": {"base": "Al", "second": "Hf", "second_percent": 60, "third": null, "third_percent": 0, "fourth": null, "fourth_percent": 0, "nitrogen": 41}, "nominal_atomic_percent": {"Al": 16.04, "Hf": 24.06, "N": 24.56, "O": 35.34}, "method": "The learned potential PET-MAD-S 1.6 cooled 6 melts of about 99 atoms (starting temperature 3900 to 4300 K) at 85 to 280 K/ps, with its pressure corrected to DFT's, to 45% of their starting temperature, and then to 300 K in a few ps. r²SCAN+rVV10 then relaxed each glass's atoms and volume at 0 K. Springs kept the hot anions from pairing. So fast a quench leaves more disorder than a real glass has, and the composition may really crystallise or unmix. VASP then calculated the cells in r²SCAN+rVV10 at one k-point, without spin. A cell counts as relaxed if no force is over 0.15 eV/Å. A learned potential proposes how the ions follow a strain or a field, and directions in which it slides are pinned. That can leave one cell's modulus a fifth too high. The moduli are Voigt's averages, an upper bound. Neighbours are counted within 1.32 times the cation's usual distance to its three nearest anions, and their means are over the cations. The mean bond length averages each kind of bond's median. The formation energy is from the elements' crystals and molecules, whose runs had their own cutoff and k-meshes, with no correction. The electrons' responses are plain r²SCAN's. The spectrum is of independent electrons on a finer mesh, with the empty bands raised by HSE06's shift. Tauc's line is fitted where α is 30,000 to 200,000 per cm, and no gap is given where it ends well below the cells' lowest transitions. The index is at 633 nm, from ε∞ in a finite field, with that spectrum's dispersion.", "check_against_measurements": {"summary": "Against measurements on dense films and bulk glasses of oxides and oxynitrides, this method's mean error, and its root-mean-square error in a change, were: density 1% low and 5% (45 cases); Young's modulus 18% low and 21% (29 cases); index 1% high and 3% (34 cases); dielectric constant κ 3% low and 37% (76 cases); Tauc gap 13% low and 23% (31 cases, and 1 with no value). Over amorphous materials of all sorts, they were 1% high and 2% for 50 bond lengths, and 1% high and 13% for 53 coordination numbers. No formation energy or thermal conductivity was compared.", "properties": {"density": {"bar": "met", "least_change_taken_as_resolved": "12%"}, "Young's modulus": {"bar": "missed, with an error in a change of 21% (23% among films), against a bar of 11% and 64% for predicting no change", "least_change_taken_as_resolved": "26%"}, "refractive index": {"bar": "missed, with an error in a change of 4.1% among films, against a bar of 3.5% and 19% for predicting no change", "least_change_taken_as_resolved": "7%"}, "dielectric constant κ": {"bar": "missed, with an error in a change of 37% (45% among films), against a bar of 15% and 90% for predicting no change", "least_change_taken_as_resolved": "57%"}, "Tauc gap": {"bar": "missed, with an error in a change of 23%, against a bar of 9% and 39% for predicting no change", "least_change_taken_as_resolved": "26%"}, "mean bond length": {"bar": "missed, with an error in a change of 2.7% among films, against a bar of 2% and 22% for predicting no change", "least_change_taken_as_resolved": "4%"}, "mean coordination number": {"bar": "missed, with an error in a change of 13% (15% among films), against a bar of 10% and 69% for predicting no change", "least_change_taken_as_resolved": "17%"}}}, "density_g_per_cm3": {"mean": 7.723, "standard_error": 0.099, "cells": 6}, "youngs_modulus_gpa": {"mean": 169.082, "standard_error": 10.072, "cells": 6}, "refractive_index": {"mean": 2.231, "standard_error": 0.011, "cells": 4}, "static_dielectric_constant": {"mean": 17.937, "standard_error": 0.329, "cells": 4}, "tauc_gap_ev": {"mean": 3.821, "standard_error": 0.115, "cells": 4}, "mean_coordination": {"mean": 5.238, "standard_error": 0.063, "cells": 6}, "mean_bond_length_angstrom": {"mean": 2.034, "standard_error": 0.006, "cells": 6}, "formation_energy_ev_per_atom": {"mean": -2.676, "standard_error": 0.014, "cells": 6}, "reuss_lower_bound_on_youngs_modulus_gpa": 159.984, "neighbours": {"Al": {"N": {"number": 1.885, "median_distance_angstrom": 1.879}, "O": {"number": 2.396, "median_distance_angstrom": 1.81}}, "Hf": {"N": {"number": 2.72, "median_distance_angstrom": 2.139}, "O": {"number": 3.161, "median_distance_angstrom": 2.12}}, "N": {"Al": {"number": 1.24, "median_distance_angstrom": 1.879}, "Hf": {"number": 2.664, "median_distance_angstrom": 2.139}}, "O": {"Al": {"number": 1.09, "median_distance_angstrom": 1.81}, "Hf": {"number": 2.142, "median_distance_angstrom": 2.12}}}, "spectrum": {"note": "Near and below the gap it includes the defect states that so fast a quench leaves.", "photon_energy_ev": [2.8, 3.3, 3.8, 4.3, 4.8, 5.3, 5.8, 6.3, 6.8], "epsilon_2": [0.0, 0.004, 0.032, 0.393, 1.268, 2.414, 3.393, 4.22, 4.905]}, "notes_on_the_results": {"remarks": ["1 of the 6 melts showed Bragg peaks at first, and ended amorphous only when cooled again, faster.", "HSE06's highest filled and lowest empty levels at Γ, which may be a defect's, lie 4.04, 3.99, 3.82, 3.33 eV apart in the cells. It puts the six levels on each side of the gap 0.85 eV further apart, on average, than r²SCAN does.", "Tauc's line is fitted to the cells' mean r²SCAN spectrum of independent electrons, raised by that much, where α is 30,000 to 200,000 cm⁻¹. α first reaches 10,000 cm⁻¹ at 4.00 eV and 100,000 cm⁻¹ at 4.75 eV.", "The cells' own indices are 2.218, 2.227, 2.262, 2.216, and those cells' mean density is 7.817 g/cm³."]}, "run_times": ["melt and quench on the learned potential PET-MAD-S 1.6 (with VASP's single points, to correct its pressure), 6 runs (97 to 102 atoms): 3,727 to 9,077 s each on 4 vCPUs (AMD EPYC, Intel Xeon).", "r²SCAN+rVV10 relaxation in VASP, 6 runs (97 to 102 atoms): 206 to 553 s each on 16 vCPUs (AMD EPYC, Intel Xeon).", "r²SCAN response to a field in VASP, 4 runs (97 to 102 atoms): 1,085 to 1,887 s each on 16 vCPUs (AMD EPYC).", "r²SCAN+rVV10 force constants in VASP, 4 runs (97 to 102 atoms): 573 to 1,313 s each on 16 vCPUs (AMD EPYC, Intel Xeon).", "r²SCAN+rVV10 elastic constants in VASP, 6 runs (97 to 102 atoms): 691 to 1,344 s each on 16 vCPUs (AMD EPYC, Intel Xeon).", "HSE06 levels in VASP, 4 runs (97 to 102 atoms): 192 to 241 s each on 16 vCPUs (AMD EPYC, Intel Xeon).", "r²SCAN optical spectrum in VASP, 4 runs (97 to 102 atoms): 627 to 739 s each on 16 vCPUs (AMD EPYC)."]}